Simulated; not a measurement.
{"formula": "Sr4Hf3O10", "space_group": "I4/mmm", "property": "elastic stiffness", "method": {"name": "r²SCAN, from the stresses under strains of about 1% with the atoms relaxed, at 0 K", "program": "dft", "known_error": "In our tests of r²SCAN on semiconductors and insulators without moments, the bulk modulus was typically 6% from the measured one (167 crystals), and the shear modulus 4%, mostly too high (57)."}, "notes": ["The constants are the independent ones, in Voigt's notation, with x along a and y in the plane of a and b.", "The first three moduli are a polycrystal's, as Hill's means of Reuss's and Voigt's bounds, and they give the sound speeds and the Debye temperature. The hydrostatic bulk modulus is a single crystal's, in the limit of zero pressure. The minimum conductivity is Cahill's estimate of what vibrations alone would carry in the same solid fully disordered, at high temperature, and isn't the crystal's.", "An elastically stable crystal can still have unstable vibrations.", "The values leave out spin–orbit coupling.", "The remaining notes are on the crystal's structure and ground state.", "The gap in r²SCAN is typically 20 to 30% too narrow, by our tests."], "caution": "The crystal's structure or ground state is in some doubt; see the notes after the results.", "values": {"bulk_modulus_GPa": 153, "shear_modulus_GPa": 91.2, "young_modulus_GPa": 228, "poisson_ratio": 0.25, "elastically_stable": true, "elastic_constants_GPa": {"C11": 326, "C12": 64.7, "C13": 76.4, "C33": 293, "C44": 74.6, "C66": 77.0}, "density_g_per_cm3": 7.05, "hydrostatic_bulk_modulus_GPa": 153, "bulk_modulus_bounds_GPa": [153, 153], "shear_modulus_bounds_GPa": [88.6, 93.7], "universal_anisotropy_index": 0.29, "bulk_over_shear_modulus": 1.68, "young_moduli_along_x_y_z_GPa": [300, 300, 263], "linear_compressibilities_along_x_y_z_per_TPa": [2.11, 2.11, 2.32], "longitudinal_sound_speed_km_per_s": 6.24, "transverse_sound_speed_km_per_s": 3.6, "mean_sound_speed_km_per_s": 3.99, "debye_temperature_K": 488, "minimum_lattice_thermal_conductivity_W_per_m_K": 1.3}, "structure": {"cell": {"a": 4.112, "c": 29.123}, "sites": [["Sr", "4e", 0, 0, 0.2957], ["Sr", "4e", 0, 0, 0.4303], ["Hf", "2a", 0, 0, 0], ["Hf", "4e", 0, 0, 0.1424], ["O", "4c", 0, 0.5, 0], ["O", "4e", 0, 0, 0.0708], ["O", "4e", 0, 0, 0.2132], ["O", "8g", 0, 0.5, 0.1409]], "relaxed_in": "r²SCAN", "starting_structure": "a calculated one from the Materials Cloud three-dimensional crystals database, as copied in the data set Massive Atomic Diversity"}, "ground_state": {"method": "r²SCAN", "program": "dft", "energy_above_hull_meV_per_atom": 30, "magnetic_order": "none"}, "notes_on_the_results": {"notes": ["The remaining notes are on the crystal's structure and ground state.", "Another structure of this formula, one from the Materials Project in space group Cmce, lies 20 meV per atom below the crystal."]}, "run_times": {"this_property": ["r²SCAN relaxation in a fixed cell for the elastic constants, 5 runs (17 atoms, 81 k-points): from 6 s (1 step) to 93 s (7 steps) on 16 vCPUs, summing to 3.1 min."]}}